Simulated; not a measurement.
{"formula": "CsPaV2O8", "space_group": "P-3m1", "property": "Bader charges", "method": {"name": "r²SCAN, with Bader's analysis of the density", "program": "our DFT code", "known_error": "In our tests on over 100 crystals, our DFT code's and VASP's mean charges of an element differed by 0.01 e in the median, and by about 0.3 e at most, in perchlorates, where our DFT code's match a calculation with all the electrons."}, "notes": ["Sites are numbered by element in the order of the structure's list, and are given only where an element's atoms differ by 0.05 e or more.", "A Bader charge is not an oxidation state: in a salt it's usually smaller, and in an alloy it also counts how the atoms share the space.", "Our own script averages the atoms' charges, and gives any maximum of the density on a bond between two like atoms of a non-metal or metalloid to those atoms.", "The values leave out spin–orbit coupling.", "The remaining notes are on the crystal's structure and ground state.", "Few compounds of Pa have been made, so a missing competing phase is likelier than usual.", "Where empty 5f levels set the gap, that in r²SCAN can be far narrower than a hybrid functional's, and we haven't tested it against measurement."], "structure": {"cell": {"a": 5.853, "c": 8.305}, "sites": [["Cs", "1a", 0, 0, 0], ["Pa", "1b", 0, 0, 0.5], ["V", "2d", "1/3", "2/3", 0.2751], ["O", "2d", "1/3", "2/3", 0.0811], ["O", "6i", 0.1704, 0.8296, 0.3439]], "relaxed_in": "r²SCAN", "starting_structure": "a calculated one from the Alexandria database"}, "values": {"mean_charges_e": {"Cs": 0.92, "Pa": 3.09, "V": 2.27, "O": -1.07}, "charges_of_unlike_sites_e": {"O1": -0.89, "O2": -1.13}, "mean_basin_volumes_Å3": {"Cs": 37.3, "Pa": 16.0, "V": 7.9, "O": 19.1}}, "ground_state": {"method": "r²SCAN", "program": "our DFT code", "energy_above_hull_meV_per_atom": 0, "magnetic_order": "none"}, "notes_on_the_results": {"notes": ["The basins leave out 10% of the cell, where the density is under 0.001 electrons per bohr³."]}, "run_times": {"this_property": ["Our DFT code, r²SCAN single point with Bader charges (12 atoms, 240 k-points): 27 s on 4 vCPUs (Intel Xeon)."]}}